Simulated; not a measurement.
{"material": "amorphous Zn₀.₆Ba₀.₄O₁ on GaN", "family": "amorphous insulators on GaN and silicon carbide", "design": {"channel": "GaN", "host": "Zn", "guest": "Ba", "share": 0.4, "nitrogen": 0}, "what": "one periodic stack of amorphous Zn₀.₆Ba₀.₄O₁ and GaN(0001), with two interfaces", "formula": "Ba24Ga120Zn36H18N120O69", "method": "Quenched from the melt with the learned potential PET-MAD, and partly relaxed in r²SCAN with the channel's inner planes held. The barriers use this stack's line-up, HSE06 edges for the channel, and dielectric-dependent PBE0 edges for the vibrating glass. The channel is two mirrored halves, whose backs are capped with hydrogen and face each other across a gap.", "check_against_measurements": {"summary": "Barriers for holes were compared with 18 photoemission values from three groups, mostly of simple oxides on GaN. A change of insulator within one group's values was 0.63 eV off, against 1.03 eV for predicting no change, but among the metal oxides alone it was hardly better than predicting no change. Barriers for electrons failed the same check (1.6 eV off, no better than no change), and oxynitrides, the interface's own dipole and the other properties are unchecked.", "properties": {"barrier for holes": {"bar": "missed, with an error in a change of 0.63 eV, where 0.5 was allowed and predicting no change gives 1.03", "least_change_taken_as_resolved": "0.65 eV"}}, "failed": {"barrier for electrons": "an error in a change of 1.63 eV, against a bar of 0.50 and 1.60 for predicting no change"}}, "known_limit": "Against 12 measured cases on GaN and SiC, ten of this method's conduction edges were within about 0.8 eV, as often high as low. MgO's was about 3 eV too low, and that of an oxide of Al and Ti 1.5 eV too high. So a change in the barrier for electrons between insulators was no better than predicting none.", "caveats": ["By our own rule, a cell is partly crystallised if its cations' strongest Bragg peak is over half a perfect crystal's. Glassy ones have 0.15 to 0.4 of it, and some lie between.", "The hybrid's gaps of these glasses can miss those of real films by about 2 eV either way. Silica's is 9.9 eV against a measured 8.9 (Afanas'ev and Stesmans, 2000), and MgO's barriers on GaN are 2.3 eV for holes and 0.1 for electrons, against a measured 1.2 and 2.8 (Supardan and colleagues, 2019)."], "against_photoemission": "This very pair wasn't compared. In the check's ZnO on GaN, the barrier for holes is 0.71 eV below one group's measured value. This design may miss by another amount.", "quench_ps": 13.8, "partly_crystallised": false, "strongest_bragg_peak_of_the_cations": 0.149, "barriers_ev": {"electrons": 0.522, "holes": 0.323}, "r2scan_gap_at_one_k_point_ev": 1.623, "largest_force_left_ev_angstrom": 0.158, "structure_from_learned_potential": {"lattice_angstrom": [[9.567, 5.524, 0.0], [-9.567, 5.524, 0.0], [0.0, 0.0, 52.859]], "sites_fractional": [["Ga", 0.0, 0.5002, 0.5314], ["Ga", 0.1651, 0.8331, 0.5333], ["Ga", 0.9976, 0.9996, 0.5319], ["Ga", 0.1649, 0.3345, 0.5315], ["Ga", 0.3364, 0.6708, 0.5295], ["Ga", 0.3265, 0.1637, 0.533], ["Ga", 0.4979, 0.5022, 0.5222], ["Ga", 0.6654, 0.8364, 0.5308], ["Ga", 0.498, 0.0042, 0.5311], ["Ga", 0.6659, 0.3391, 0.5319], ["Ga", 0.8333, 0.6663, 0.531], ["Ga", 0.8304, 0.1722, 0.5302], ["N", 0.1671, 0.6679, 0.519], ["N", 0.3299, 0.001, 0.5196], ["N", 0.1637, 0.1674, 0.5193], ["N", 0.3297, 0.5001, 0.5175], ["N", 0.5012, 0.8387, 0.5183], ["N", 0.4945, 0.3321, 0.5188], ["N", 0.6666, 0.67, 0.5183], ["N", 0.8322, 0.0029, 0.519], ["N", 0.6631, 0.1708, 0.5186], ["N", 0.8337, 0.4999, 0.5186], ["N", 0.9994, 0.8349, 0.5192], ["N", 0.0003, 0.335, 0.5187], ["Ga", 0.166, 0.6672, 0.4821], ["Ga", 0.3323, 0.9995, 0.4824], ["Ga", 0.1663, 0.1665, 0.4824], ["Ga", 0.3301, 0.4996, 0.4804], ["Ga", 0.5005, 0.8347, 0.4816], ["Ga", 0.4992, 0.3299, 0.4812], ["Ga", 0.6696, 0.6698, 0.4807], ["Ga", 0.8341, 0.001, 0.482], ["Ga", 0.6661, 0.1669, 0.4819], ["Ga", 0.8336, 0.4996, 0.482], ["Ga", 0.001, 0.8343, 0.4823], ["Ga", 0.0, 0.3338, 0.4818], ["N", 0.0, 0.5, 0.4696], ["N", 0.1667, 0.8333, 0.4696], ["N", 0.0, 0.0, 0.4696], ["N", 0.1667, 0.3333, 0.4696], ["N", 0.3333, 0.6667, 0.4696], ["N", 0.3333, 0.1667, 0.4696], ["N", 0.5, 0.5, 0.4696], ["N", 0.6667, 0.8333, 0.4696], ["N", 0.5, 0.0, 0.4696], ["N", 0.6667, 0.3333, 0.4696], ["N", 0.8333, 0.6667, 0.4696], ["N", 0.8333, 0.1667, 0.4696], ["Ga", 0.0, 0.5, 0.4325], ["Ga", 0.1667, 0.8333, 0.4325], ["Ga", 0.0, 0.0, 0.4325], ["Ga", 0.1667, 0.3333, 0.4325], ["Ga", 0.3333, 0.6667, 0.4325], ["Ga", 0.3333, 0.1667, 0.4325], ["Ga", 0.5, 0.5, 0.4325], ["Ga", 0.6667, 0.8333, 0.4325], ["Ga", 0.5, 0.0, 0.4325], ["Ga", 0.6667, 0.3333, 0.4325], ["Ga", 0.8333, 0.6667, 0.4325], ["Ga", 0.8333, 0.1667, 0.4325], ["N", 0.1667, 0.6667, 0.4204], ["N", 0.3333, 1.0, 0.4204], ["N", 0.1667, 0.1667, 0.4204], ["N", 0.3333, 0.5, 0.4204], ["N", 0.5, 0.8333, 0.4204], ["N", 0.5, 0.3333, 0.4204], ["N", 0.6667, 0.6667, 0.4204], ["N", 0.8333, 1.0, 0.4204], ["N", 0.6667, 0.1667, 0.4204], ["N", 0.8333, 0.5, 0.4204], ["N", 0.0, 0.8333, 0.4204], ["N", 1.0, 0.3333, 0.4204], ["Ga", 0.1667, 0.6667, 0.3834], ["Ga", 0.3333, 1.0, 0.3834], ["Ga", 0.1667, 0.1667, 0.3834], ["Ga", 0.3333, 0.5, 0.3834], ["Ga", 0.5, 0.8333, 0.3834], ["Ga", 0.5, 0.3333, 0.3834], ["Ga", 0.6667, 0.6667, 0.3834], ["Ga", 0.8333, 1.0, 0.3834], ["Ga", 0.6667, 0.1667, 0.3834], ["Ga", 0.8333, 0.5, 0.3834], ["Ga", 0.0, 0.8333, 0.3834], ["Ga", 1.0, 0.3333, 0.3834], ["N", 0.0, 0.5, 0.3713], ["N", 0.1667, 0.8333, 0.3713], ["N", 0.0, 0.0, 0.3713], ["N", 0.1667, 0.3333, 0.3713], ["N", 0.3333, 0.6667, 0.3713], ["N", 0.3333, 0.1667, 0.3713], ["N", 0.5, 0.5, 0.3713], ["N", 0.6667, 0.8333, 0.3713], ["N", 0.5, 0.0, 0.3713], ["N", 0.6667, 0.3333, 0.3713], ["N", 0.8333, 0.6667, 0.3713], ["N", 0.8333, 0.1667, 0.3713], ["Ga", 0.0, 0.5, 0.3343], ["Ga", 0.1667, 0.8333, 0.3343], ["Ga", 0.0, 0.0, 0.3343], ["Ga", 0.1667, 0.3333, 0.3343], ["Ga", 0.3333, 0.6667, 0.3343], ["Ga", 0.3333, 0.1667, 0.3343], ["Ga", 0.5, 0.5, 0.3343], ["Ga", 0.6667, 0.8333, 0.3343], ["Ga", 0.5, 0.0, 0.3343], ["Ga", 0.6667, 0.3333, 0.3343], ["Ga", 0.8333, 0.6667, 0.3343], ["Ga", 0.8333, 0.1667, 0.3343], ["N", 0.1667, 0.6667, 0.3222], ["N", 0.3333, 1.0, 0.3222], ["N", 0.1667, 0.1667, 0.3222], ["N", 0.3333, 0.5, 0.3222], ["N", 0.5, 0.8333, 0.3222], ["N", 0.5, 0.3333, 0.3222], ["N", 0.6667, 0.6667, 0.3222], ["N", 0.8333, 1.0, 0.3222], ["N", 0.6667, 0.1667, 0.3222], ["N", 0.8333, 0.5, 0.3222], ["N", 0.0, 0.8333, 0.3222], ["N", 1.0, 0.3333, 0.3222], ["H", 0.3333, 1.0, 0.3029], ["H", 0.1667, 0.1667, 0.3029], ["H", 0.3333, 0.5, 0.3029], ["H", 0.5, 0.8333, 0.3029], ["H", 0.6667, 0.6667, 0.3029], ["H", 0.6667, 0.1667, 0.3029], ["H", 0.8333, 0.5, 0.3029], ["H", 0.0, 0.8333, 0.3029], ["H", 1.0, 0.3333, 0.3029], ["Ga", 0.0007, 0.5036, 0.9992], ["Ga", 0.1686, 0.8366, 0.998], ["Ga", 0.0001, 0.9992, 0.0069], ["Ga", 0.148, 0.3229, 0.9999], ["Ga", 0.3294, 0.6663, 0.9998], ["Ga", 0.3404, 0.1682, 0.9977], ["Ga", 0.494, 0.5028, 0.9991], ["Ga", 0.6703, 0.8345, 0.0], ["Ga", 0.5021, 0.9951, 0.998], ["Ga", 0.6706, 0.3342, 0.0059], ["Ga", 0.8254, 0.6638, 0.9996], ["Ga", 0.8564, 0.1745, 0.9991], ["N", 0.1649, 0.6707, 0.0119], ["N", 0.3379, 0.0026, 0.0109], ["N", 0.1714, 0.1668, 0.0114], ["N", 0.3216, 0.4916, 0.0112], ["N", 0.5013, 0.8314, 0.0123], ["N", 0.5023, 0.3362, 0.0113], ["N", 0.6612, 0.6643, 0.0125], ["N", 0.8355, 0.0032, 0.0132], ["N", 0.676, 0.1664, 0.0095], ["N", 0.8343, 0.5025, 0.0129], ["N", 0.9969, 0.8303, 0.0123], ["N", 0.9995, 0.3432, 0.0145], ["Ga", 0.1666, 0.6672, 0.0486], ["Ga", 0.3337, 0.9998, 0.0481], ["Ga", 0.1695, 0.1689, 0.0495], ["Ga", 0.3315, 0.4995, 0.0485], ["Ga", 0.4998, 0.8327, 0.0488], ["Ga", 0.4988, 0.3341, 0.0493], ["Ga", 0.6659, 0.6663, 0.049], ["Ga", 0.8316, 0.0001, 0.0502], ["Ga", 0.6677, 0.1644, 0.0489], ["Ga", 0.8357, 0.5019, 0.0498], ["Ga", 0.0001, 0.8309, 0.0496], ["Ga", 0.0001, 0.3351, 0.0501], ["N", 0.0, 0.5, 0.0612], ["N", 0.1667, 0.8333, 0.0612], ["N", 0.0, 0.0, 0.0612], ["N", 0.1667, 0.3333, 0.0612], ["N", 0.3333, 0.6667, 0.0612], ["N", 0.3333, 0.1667, 0.0612], ["N", 0.5, 0.5, 0.0612], ["N", 0.6667, 0.8333, 0.0612], ["N", 0.5, 0.0, 0.0612], ["N", 0.6667, 0.3333, 0.0612], ["N", 0.8333, 0.6667, 0.0612], ["N", 0.8333, 0.1667, 0.0612], ["Ga", 0.0, 0.5, 0.0983], ["Ga", 0.1667, 0.8333, 0.0983], ["Ga", 0.0, 0.0, 0.0983], ["Ga", 0.1667, 0.3333, 0.0983], ["Ga", 0.3333, 0.6667, 0.0983], ["Ga", 0.3333, 0.1667, 0.0983], ["Ga", 0.5, 0.5, 0.0983], ["Ga", 0.6667, 0.8333, 0.0983], ["Ga", 0.5, 0.0, 0.0983], ["Ga", 0.6667, 0.3333, 0.0983], ["Ga", 0.8333, 0.6667, 0.0983], ["Ga", 0.8333, 0.1667, 0.0983], ["N", 0.1667, 0.6667, 0.1104], ["N", 0.3333, 1.0, 0.1104], ["N", 0.1667, 0.1667, 0.1104], ["N", 0.3333, 0.5, 0.1104], ["N", 0.5, 0.8333, 0.1104], ["N", 0.5, 0.3333, 0.1104], ["N", 0.6667, 0.6667, 0.1104], ["N", 0.8333, 1.0, 0.1104], ["N", 0.6667, 0.1667, 0.1104], ["N", 0.8333, 0.5, 0.1104], ["N", 0.0, 0.8333, 0.1104], ["N", 1.0, 0.3333, 0.1104], ["Ga", 0.1667, 0.6667, 0.1474], ["Ga", 0.3333, 1.0, 0.1474], ["Ga", 0.1667, 0.1667, 0.1474], ["Ga", 0.3333, 0.5, 0.1474], ["Ga", 0.5, 0.8333, 0.1474], ["Ga", 0.5, 0.3333, 0.1474], ["Ga", 0.6667, 0.6667, 0.1474], ["Ga", 0.8333, 1.0, 0.1474], ["Ga", 0.6667, 0.1667, 0.1474], ["Ga", 0.8333, 0.5, 0.1474], ["Ga", 0.0, 0.8333, 0.1474], ["Ga", 1.0, 0.3333, 0.1474], ["N", 0.0, 0.5, 0.1595], ["N", 0.1667, 0.8333, 0.1595], ["N", 0.0, 0.0, 0.1595], ["N", 0.1667, 0.3333, 0.1595], ["N", 0.3333, 0.6667, 0.1595], ["N", 0.3333, 0.1667, 0.1595], ["N", 0.5, 0.5, 0.1595], ["N", 0.6667, 0.8333, 0.1595], ["N", 0.5, 0.0, 0.1595], ["N", 0.6667, 0.3333, 0.1595], ["N", 0.8333, 0.6667, 0.1595], ["N", 0.8333, 0.1667, 0.1595], ["Ga", 0.0, 0.5, 0.1965], ["Ga", 0.1667, 0.8333, 0.1965], ["Ga", 0.0, 0.0, 0.1965], ["Ga", 0.1667, 0.3333, 0.1965], ["Ga", 0.3333, 0.6667, 0.1965], ["Ga", 0.3333, 0.1667, 0.1965], ["Ga", 0.5, 0.5, 0.1965], ["Ga", 0.6667, 0.8333, 0.1965], ["Ga", 0.5, 0.0, 0.1965], ["Ga", 0.6667, 0.3333, 0.1965], ["Ga", 0.8333, 0.6667, 0.1965], ["Ga", 0.8333, 0.1667, 0.1965], ["N", 0.1667, 0.6667, 0.2086], ["N", 0.3333, 1.0, 0.2086], ["N", 0.1667, 0.1667, 0.2086], ["N", 0.3333, 0.5, 0.2086], ["N", 0.5, 0.8333, 0.2086], ["N", 0.5, 0.3333, 0.2086], ["N", 0.6667, 0.6667, 0.2086], ["N", 0.8333, 1.0, 0.2086], ["N", 0.6667, 0.1667, 0.2086], ["N", 0.8333, 0.5, 0.2086], ["N", 0.0, 0.8333, 0.2086], ["N", 1.0, 0.3333, 0.2086], ["H", 0.3333, 1.0, 0.2279], ["H", 0.1667, 0.1667, 0.2279], ["H", 0.3333, 0.5, 0.2279], ["H", 0.5, 0.8333, 0.2279], ["H", 0.6667, 0.6667, 0.2279], ["H", 0.6667, 0.1667, 0.2279], ["H", 0.8333, 0.5, 0.2279], ["H", 0.0, 0.8333, 0.2279], ["H", 1.0, 0.3333, 0.2279], ["O", 0.1579, 0.819, 0.5676], ["O", 0.1369, 0.7748, 0.6589], ["O", 0.927, 0.265, 0.7997], ["O", 0.4719, 0.5052, 0.9646], ["Ba", 0.7358, 0.7314, 0.93], ["O", 0.3083, 0.1631, 0.5677], ["O", 0.2476, 0.6713, 0.8209], ["O", 0.1668, 0.4416, 0.9259], ["O", 0.3651, 0.3715, 0.7327], ["O", 0.3005, 0.6294, 0.8773], ["O", 0.5479, 0.3782, 0.9148], ["Zn", 0.6407, 0.0097, 0.6188], ["Ba", 0.9948, 0.0012, 0.7942], ["O", 0.7032, 0.8564, 0.9664], ["Ba", 0.3107, 0.983, 0.6019], ["O", 0.6763, 0.1932, 0.6163], ["Ba", 0.7687, 0.2445, 0.8402], ["Zn", 0.3926, 0.642, 0.6197], ["O", 0.133, 0.2111, 0.6171], ["Ba", 0.813, 0.4478, 0.9036], ["Zn", 0.9931, 0.0444, 0.629], ["Ba", 0.4728, 0.4037, 0.5874], ["O", 0.4204, 0.4006, 0.8368], ["O", 0.7152, 0.3665, 0.7016], ["Ba", 0.4052, 0.1921, 0.8722], ["Zn", 0.1392, 0.4299, 0.889], ["O", 0.9519, 0.9357, 0.8953], ["Zn", 0.1966, 0.5353, 0.5778], ["Zn", 0.2797, 0.2441, 0.645], ["O", 0.6777, 0.1996, 0.7577], ["O", 0.6589, 0.7431, 0.8529], ["Zn", 0.0398, 0.1146, 0.8724], ["O", 0.9873, 0.01, 0.5672], ["O", 0.7678, 0.5457, 0.76], ["O", 0.1418, 0.8413, 0.9643], ["O", 0.8174, 0.0202, 0.6146], ["O", 0.2068, 0.2288, 0.6768], ["Ba", 0.2313, 0.6551, 0.6923], ["Zn", 0.9216, 0.574, 0.8505], ["Zn", 0.0693, 0.8488, 0.8908], ["O", 0.0832, 0.762, 0.8592], ["Zn", 0.8256, 0.0223, 0.5766], ["O", 0.6686, 0.8439, 0.566], ["O", 0.136, 0.4178, 0.7068], ["Ba", 0.2518, 0.7379, 0.9203], ["O", 0.6173, 0.0308, 0.8093], ["Zn", 0.8047, 0.9808, 0.7287], ["O", 0.9321, 0.8921, 0.6488], ["Zn", 0.7797, 0.129, 0.8943], ["Zn", 0.1471, 0.9166, 0.8336], ["O", 0.1815, 0.3538, 0.5665], ["Zn", 0.7514, 0.1075, 0.782], ["O", 0.5996, 0.1044, 0.881], ["Zn", 0.344, 0.5412, 0.9435], ["Zn", 0.0886, 0.6139, 0.6362], ["Zn", 0.5264, 0.8227, 0.9533], ["Ba", 0.185, 0.4004, 0.8273], ["Ba", 0.6668, 0.5583, 0.8194], ["Ba", 0.6368, 0.5579, 0.7183], ["Ba", 0.9482, 0.3249, 0.6056], ["Zn", 0.9879, 0.6556, 0.5792], ["O", 0.9846, 0.4904, 0.9646], ["O", 0.4903, 0.705, 0.9231], ["O", 0.0189, 0.9885, 0.8426], ["Ba", 0.471, 0.5381, 0.8808], ["O", 0.9435, 0.6309, 0.6153], ["O", 0.0054, 0.2186, 0.9733], ["O", 0.4962, 0.2961, 0.7858], ["Ba", 0.7799, 0.7526, 0.601], ["O", 0.8177, 0.1812, 0.5652], ["O", 0.8127, 0.6405, 0.9659], ["O", 0.8228, 0.2349, 0.9238], ["O", 0.8388, 0.1552, 0.7144], ["Ba", 0.4103, 0.0129, 0.7869], ["Ba", 0.9786, 0.2488, 0.6755], ["Ba", 0.5181, 0.8717, 0.8482], ["O", 0.0073, 0.4563, 0.8663], ["O", 0.8223, 0.6502, 0.5648], ["Zn", 0.1488, 0.1752, 0.5806], ["O", 0.3573, 0.1861, 0.963], ["Zn", 0.3568, 0.245, 0.8145], ["O", 0.4679, 0.8476, 0.6158], ["Zn", 0.7348, 0.2419, 0.7224], ["O", 0.9657, 0.4606, 0.6602], ["O", 0.8432, 0.0293, 0.7629], ["Zn", 0.9848, 0.6611, 0.953], ["O", 0.0146, 0.502, 0.5665], ["O", 0.9873, 0.6943, 0.9167], ["O", 0.4983, 0.0031, 0.5665], ["Zn", 0.1114, 0.6855, 0.7994], ["O", 0.061, 0.5551, 0.7673], ["O", 0.513, 0.9827, 0.9641], ["Zn", 0.9303, 0.4292, 0.7914], ["Zn", 0.3026, 0.3993, 0.699], ["Zn", 0.3619, 0.3105, 0.7642], ["O", 0.8002, 0.8424, 0.7089], ["Zn", 0.6646, 0.3565, 0.7668], ["O", 0.3403, 0.0768, 0.8298], ["Ba", 0.6547, 0.7557, 0.6652], ["O", 0.4459, 0.5854, 0.6891], ["O", 0.1311, 0.8656, 0.7971], ["Ba", 0.6535, 0.356, 0.6498], ["Zn", 0.89, 0.5278, 0.6879], ["O", 0.1988, 0.5579, 0.6156], ["O", 0.1915, 0.2958, 0.8765], ["Zn", 0.9902, 0.3365, 0.9448], ["O", 0.2174, 0.2454, 0.7896], ["Ba", 0.1239, 0.0339, 0.938], ["Ba", 0.0672, 0.3168, 0.7494], ["Zn", 0.6488, 0.185, 0.5791], ["Zn", 0.4969, 0.8353, 0.5785], ["O", 0.012, 0.6662, 0.7134], ["Ba", 0.045, 0.9047, 0.6932], ["O", 0.2597, 0.9862, 0.9053], ["O", 0.5393, 0.6092, 0.6215], ["Zn", 0.9464, 0.5983, 0.7458], ["O", 0.6393, 0.3363, 0.5658], ["O", 0.37, 0.6609, 0.5635], ["O", 0.9107, 0.5493, 0.8142], ["O", 0.8447, 0.0807, 0.8658], ["O", 0.7879, 0.6122, 0.6697], ["O", 0.4206, 0.2484, 0.6264], ["Ba", 0.5258, 0.1208, 0.9277], ["Zn", 0.179, 0.6518, 0.8549], ["Zn", 0.9458, 0.7219, 0.6471], ["Zn", 0.4672, 0.3605, 0.9458], ["Zn", 0.8361, 0.8873, 0.8619], ["O", 0.3329, 0.6782, 0.9657], ["O", 0.7282, 0.4652, 0.8593]]}, "structure_after_r2scan": {"lattice_angstrom": [[9.567, 5.524, 0.0], [-9.567, 5.524, 0.0], [0.0, 0.0, 52.859]], "sites_fractional": [["Ga", 0.0021, 0.4976, 0.5314], ["Ga", 0.1652, 0.8306, 0.5334], ["Ga", 0.9988, 0.9977, 0.5317], ["Ga", 0.1665, 0.3315, 0.5315], ["Ga", 0.3375, 0.6698, 0.5294], ["Ga", 0.3278, 0.1613, 0.533], ["Ga", 0.4985, 0.501, 0.523], ["Ga", 0.6673, 0.8351, 0.5308], ["Ga", 0.4994, 0.0024, 0.5313], ["Ga", 0.6674, 0.3366, 0.5319], ["Ga", 0.8352, 0.6638, 0.5312], ["Ga", 0.8324, 0.1707, 0.5305], ["N", 0.1681, 0.6666, 0.5189], ["N", 0.3311, 0.9985, 0.5196], ["N", 0.1653, 0.165, 0.5192], ["N", 0.3304, 0.4986, 0.5175], ["N", 0.5031, 0.8375, 0.5183], ["N", 0.496, 0.331, 0.5191], ["N", 0.6682, 0.6682, 0.5185], ["N", 0.8337, 0.0018, 0.519], ["N", 0.6649, 0.1688, 0.5186], ["N", 0.8353, 0.4976, 0.5186], ["N", 0.0002, 0.8329, 0.5192], ["N", 0.002, 0.3325, 0.5186], ["Ga", 0.166, 0.6671, 0.4822], ["Ga", 0.3324, 0.9991, 0.4826], ["Ga", 0.1664, 0.1663, 0.4824], ["Ga", 0.3304, 0.4994, 0.4806], ["Ga", 0.5008, 0.8348, 0.4817], ["Ga", 0.4993, 0.33, 0.4815], ["Ga", 0.6696, 0.6694, 0.481], ["Ga", 0.8343, 0.001, 0.4821], ["Ga", 0.6663, 0.1667, 0.482], ["Ga", 0.8339, 0.4993, 0.4821], ["Ga", 0.001, 0.8339, 0.4824], ["Ga", 0.0002, 0.3335, 0.4819], ["N", 0.0, 0.5, 0.4696], ["N", 0.1667, 0.8333, 0.4696], ["N", 0.0, 0.0, 0.4696], ["N", 0.1667, 0.3333, 0.4696], ["N", 0.3333, 0.6667, 0.4696], ["N", 0.3333, 0.1667, 0.4696], ["N", 0.5, 0.5, 0.4696], ["N", 0.6667, 0.8333, 0.4696], ["N", 0.5, 0.0, 0.4696], ["N", 0.6667, 0.3333, 0.4696], ["N", 0.8333, 0.6667, 0.4696], ["N", 0.8333, 0.1667, 0.4696], ["Ga", 0.0, 0.5, 0.4325], ["Ga", 0.1667, 0.8333, 0.4325], ["Ga", 0.0, 0.0, 0.4325], ["Ga", 0.1667, 0.3333, 0.4325], ["Ga", 0.3333, 0.6667, 0.4325], ["Ga", 0.3333, 0.1667, 0.4325], ["Ga", 0.5, 0.5, 0.4325], ["Ga", 0.6667, 0.8333, 0.4325], ["Ga", 0.5, 0.0, 0.4325], ["Ga", 0.6667, 0.3333, 0.4325], ["Ga", 0.8333, 0.6667, 0.4325], ["Ga", 0.8333, 0.1667, 0.4325], ["N", 0.1667, 0.6667, 0.4204], ["N", 0.3333, 1.0, 0.4204], ["N", 0.1667, 0.1667, 0.4204], ["N", 0.3333, 0.5, 0.4204], ["N", 0.5, 0.8333, 0.4204], ["N", 0.5, 0.3333, 0.4204], ["N", 0.6667, 0.6667, 0.4204], ["N", 0.8333, 1.0, 0.4204], ["N", 0.6667, 0.1667, 0.4204], ["N", 0.8333, 0.5, 0.4204], ["N", 0.0, 0.8333, 0.4204], ["N", 1.0, 0.3333, 0.4204], ["Ga", 0.1667, 0.6667, 0.3834], ["Ga", 0.3333, 1.0, 0.3834], ["Ga", 0.1667, 0.1667, 0.3834], ["Ga", 0.3333, 0.5, 0.3834], ["Ga", 0.5, 0.8333, 0.3834], ["Ga", 0.5, 0.3333, 0.3834], ["Ga", 0.6667, 0.6667, 0.3834], ["Ga", 0.8333, 1.0, 0.3834], ["Ga", 0.6667, 0.1667, 0.3834], ["Ga", 0.8333, 0.5, 0.3834], ["Ga", 0.0, 0.8333, 0.3834], ["Ga", 1.0, 0.3333, 0.3834], ["N", 0.0, 0.5, 0.3713], ["N", 0.1667, 0.8333, 0.3713], ["N", 0.0, 0.0, 0.3713], ["N", 0.1667, 0.3333, 0.3713], ["N", 0.3333, 0.6667, 0.3713], ["N", 0.3333, 0.1667, 0.3713], ["N", 0.5, 0.5, 0.3713], ["N", 0.6667, 0.8333, 0.3713], ["N", 0.5, 0.0, 0.3713], ["N", 0.6667, 0.3333, 0.3713], ["N", 0.8333, 0.6667, 0.3713], ["N", 0.8333, 0.1667, 0.3713], ["Ga", 0.0, 0.5, 0.3343], ["Ga", 0.1667, 0.8333, 0.3343], ["Ga", 0.0, 0.0, 0.3343], ["Ga", 0.1667, 0.3333, 0.3343], ["Ga", 0.3333, 0.6667, 0.3343], ["Ga", 0.3333, 0.1667, 0.3343], ["Ga", 0.5, 0.5, 0.3343], ["Ga", 0.6667, 0.8333, 0.3343], ["Ga", 0.5, 0.0, 0.3343], ["Ga", 0.6667, 0.3333, 0.3343], ["Ga", 0.8333, 0.6667, 0.3343], ["Ga", 0.8333, 0.1667, 0.3343], ["N", 0.1667, 0.6667, 0.3222], ["N", 0.3333, 1.0, 0.3222], ["N", 0.1667, 0.1667, 0.3222], ["N", 0.3333, 0.5, 0.3222], ["N", 0.5, 0.8333, 0.3222], ["N", 0.5, 0.3333, 0.3222], ["N", 0.6667, 0.6667, 0.3222], ["N", 0.8333, 1.0, 0.3222], ["N", 0.6667, 0.1667, 0.3222], ["N", 0.8333, 0.5, 0.3222], ["N", 0.0, 0.8333, 0.3222], ["N", 1.0, 0.3333, 0.3222], ["H", 0.3333, 1.0, 0.3029], ["H", 0.1667, 0.1667, 0.3029], ["H", 0.3333, 0.5, 0.3029], ["H", 0.5, 0.8333, 0.3029], ["H", 0.6667, 0.6667, 0.3029], ["H", 0.6667, 0.1667, 0.3029], ["H", 0.8333, 0.5, 0.3029], ["H", 0.0, 0.8333, 0.3029], ["H", 1.0, 0.3333, 0.3029], ["Ga", 0.0007, 0.5017, 0.9992], ["Ga", 0.1676, 0.8351, 0.9977], ["Ga", 0.9999, 0.9996, 0.0059], ["Ga", 0.149, 0.3222, 0.9998], ["Ga", 0.3296, 0.6655, 0.9996], ["Ga", 0.3413, 0.1674, 0.9978], ["Ga", 0.494, 0.5016, 0.9991], ["Ga", 0.6708, 0.8342, 0.9998], ["Ga", 0.5019, 0.9935, 0.9979], ["Ga", 0.6716, 0.335, 0.0057], ["Ga", 0.8253, 0.6631, 0.999], ["Ga", 0.8564, 0.1738, 0.9989], ["N", 0.1652, 0.6698, 0.0118], ["N", 0.3375, 0.0008, 0.0109], ["N", 0.1722, 0.1661, 0.0114], ["N", 0.3223, 0.4916, 0.0112], ["N", 0.5014, 0.8303, 0.0123], ["N", 0.5027, 0.3357, 0.0116], ["N", 0.6616, 0.6637, 0.0123], ["N", 0.8354, 0.0029, 0.0132], ["N", 0.6756, 0.1663, 0.0095], ["N", 0.8354, 0.5028, 0.0128], ["N", 0.9966, 0.8305, 0.0119], ["N", 0.0, 0.3417, 0.0145], ["Ga", 0.1666, 0.6671, 0.0484], ["Ga", 0.3336, 0.9995, 0.048], ["Ga", 0.1693, 0.1685, 0.0493], ["Ga", 0.3314, 0.4993, 0.0484], ["Ga", 0.4998, 0.8325, 0.0487], ["Ga", 0.4988, 0.334, 0.0492], ["Ga", 0.666, 0.6663, 0.0488], ["Ga", 0.8318, 0.0, 0.0499], ["Ga", 0.6677, 0.1644, 0.0486], ["Ga", 0.8358, 0.5021, 0.0496], ["Ga", 0.9999, 0.8312, 0.0492], ["Ga", 0.0001, 0.3351, 0.05], ["N", 0.0, 0.5, 0.0612], ["N", 0.1667, 0.8333, 0.0612], ["N", 0.0, 0.0, 0.0612], ["N", 0.1667, 0.3333, 0.0612], ["N", 0.3333, 0.6667, 0.0612], ["N", 0.3333, 0.1667, 0.0612], ["N", 0.5, 0.5, 0.0612], ["N", 0.6667, 0.8333, 0.0612], ["N", 0.5, 0.0, 0.0612], ["N", 0.6667, 0.3333, 0.0612], ["N", 0.8333, 0.6667, 0.0612], ["N", 0.8333, 0.1667, 0.0612], ["Ga", 0.0, 0.5, 0.0983], ["Ga", 0.1667, 0.8333, 0.0983], ["Ga", 0.0, 0.0, 0.0983], ["Ga", 0.1667, 0.3333, 0.0983], ["Ga", 0.3333, 0.6667, 0.0983], ["Ga", 0.3333, 0.1667, 0.0983], ["Ga", 0.5, 0.5, 0.0983], ["Ga", 0.6667, 0.8333, 0.0983], ["Ga", 0.5, 0.0, 0.0983], ["Ga", 0.6667, 0.3333, 0.0983], ["Ga", 0.8333, 0.6667, 0.0983], ["Ga", 0.8333, 0.1667, 0.0983], ["N", 0.1667, 0.6667, 0.1104], ["N", 0.3333, 1.0, 0.1104], ["N", 0.1667, 0.1667, 0.1104], ["N", 0.3333, 0.5, 0.1104], ["N", 0.5, 0.8333, 0.1104], ["N", 0.5, 0.3333, 0.1104], ["N", 0.6667, 0.6667, 0.1104], ["N", 0.8333, 1.0, 0.1104], ["N", 0.6667, 0.1667, 0.1104], ["N", 0.8333, 0.5, 0.1104], ["N", 0.0, 0.8333, 0.1104], ["N", 1.0, 0.3333, 0.1104], ["Ga", 0.1667, 0.6667, 0.1474], ["Ga", 0.3333, 1.0, 0.1474], ["Ga", 0.1667, 0.1667, 0.1474], ["Ga", 0.3333, 0.5, 0.1474], ["Ga", 0.5, 0.8333, 0.1474], ["Ga", 0.5, 0.3333, 0.1474], ["Ga", 0.6667, 0.6667, 0.1474], ["Ga", 0.8333, 1.0, 0.1474], ["Ga", 0.6667, 0.1667, 0.1474], ["Ga", 0.8333, 0.5, 0.1474], ["Ga", 0.0, 0.8333, 0.1474], ["Ga", 1.0, 0.3333, 0.1474], ["N", 0.0, 0.5, 0.1595], ["N", 0.1667, 0.8333, 0.1595], ["N", 0.0, 0.0, 0.1595], ["N", 0.1667, 0.3333, 0.1595], ["N", 0.3333, 0.6667, 0.1595], ["N", 0.3333, 0.1667, 0.1595], ["N", 0.5, 0.5, 0.1595], ["N", 0.6667, 0.8333, 0.1595], ["N", 0.5, 0.0, 0.1595], ["N", 0.6667, 0.3333, 0.1595], ["N", 0.8333, 0.6667, 0.1595], ["N", 0.8333, 0.1667, 0.1595], ["Ga", 0.0, 0.5, 0.1965], ["Ga", 0.1667, 0.8333, 0.1965], ["Ga", 0.0, 0.0, 0.1965], ["Ga", 0.1667, 0.3333, 0.1965], ["Ga", 0.3333, 0.6667, 0.1965], ["Ga", 0.3333, 0.1667, 0.1965], ["Ga", 0.5, 0.5, 0.1965], ["Ga", 0.6667, 0.8333, 0.1965], ["Ga", 0.5, 0.0, 0.1965], ["Ga", 0.6667, 0.3333, 0.1965], ["Ga", 0.8333, 0.6667, 0.1965], ["Ga", 0.8333, 0.1667, 0.1965], ["N", 0.1667, 0.6667, 0.2086], ["N", 0.3333, 1.0, 0.2086], ["N", 0.1667, 0.1667, 0.2086], ["N", 0.3333, 0.5, 0.2086], ["N", 0.5, 0.8333, 0.2086], ["N", 0.5, 0.3333, 0.2086], ["N", 0.6667, 0.6667, 0.2086], ["N", 0.8333, 1.0, 0.2086], ["N", 0.6667, 0.1667, 0.2086], ["N", 0.8333, 0.5, 0.2086], ["N", 0.0, 0.8333, 0.2086], ["N", 1.0, 0.3333, 0.2086], ["H", 0.3333, 1.0, 0.2279], ["H", 0.1667, 0.1667, 0.2279], ["H", 0.3333, 0.5, 0.2279], ["H", 0.5, 0.8333, 0.2279], ["H", 0.6667, 0.6667, 0.2279], ["H", 0.6667, 0.1667, 0.2279], ["H", 0.8333, 0.5, 0.2279], ["H", 0.0, 0.8333, 0.2279], ["H", 1.0, 0.3333, 0.2279], ["O", 0.1554, 0.8122, 0.5676], ["O", 0.1495, 0.7683, 0.6568], ["O", 0.9008, 0.2458, 0.7938], ["O", 0.4686, 0.4976, 0.9647], ["Ba", 0.7423, 0.7338, 0.9289], ["O", 0.3107, 0.1552, 0.5677], ["O", 0.2555, 0.6771, 0.8211], ["O", 0.1689, 0.4387, 0.9257], ["O", 0.414, 0.3368, 0.7307], ["O", 0.302, 0.6256, 0.8774], ["O", 0.5471, 0.3686, 0.9146], ["Zn", 0.6494, 0.0028, 0.62], ["Ba", 0.9927, 0.992, 0.7951], ["O", 0.7063, 0.8547, 0.9663], ["Ba", 0.3115, 0.9697, 0.6022], ["O", 0.6834, 0.1861, 0.6167], ["Ba", 0.7766, 0.233, 0.8379], ["Zn", 0.4091, 0.6387, 0.6192], ["O", 0.136, 0.1961, 0.6178], ["Ba", 0.8107, 0.4365, 0.9026], ["Zn", 0.9957, 0.0296, 0.6302], ["Ba", 0.4774, 0.3892, 0.5892], ["O", 0.4138, 0.3914, 0.8363], ["O", 0.7416, 0.3218, 0.6982], ["Ba", 0.4177, 0.1825, 0.8703], ["Zn", 0.1376, 0.426, 0.8886], ["O", 0.9567, 0.9298, 0.8964], ["Zn", 0.2024, 0.5266, 0.5774], ["Zn", 0.277, 0.2194, 0.6461], ["O", 0.6221, 0.1179, 0.7551], ["O", 0.6605, 0.7207, 0.8565], ["Zn", 0.038, 0.1079, 0.872], ["O", 0.9895, 0.0053, 0.5668], ["O", 0.7983, 0.4526, 0.7569], ["O", 0.1393, 0.8368, 0.9639], ["O", 0.8256, 0.0145, 0.6149], ["O", 0.2049, 0.1919, 0.6783], ["Ba", 0.2474, 0.6209, 0.6903], ["Zn", 0.9175, 0.5567, 0.8498], ["Zn", 0.0701, 0.8397, 0.891], ["O", 0.074, 0.7479, 0.8593], ["Zn", 0.8306, 0.0206, 0.5772], ["O", 0.6737, 0.8417, 0.5659], ["O", 0.1606, 0.3957, 0.7099], ["Ba", 0.2519, 0.7319, 0.92], ["O", 0.6094, 0.0103, 0.8121], ["Zn", 0.8068, 0.9436, 0.7325], ["O", 0.9329, 0.8669, 0.6474], ["Zn", 0.7802, 0.1209, 0.8947], ["Zn", 0.138, 0.9021, 0.834], ["O", 0.1888, 0.3468, 0.5663], ["Zn", 0.7279, 0.0658, 0.7818], ["O", 0.602, 0.0984, 0.8818], ["Zn", 0.3457, 0.5378, 0.9435], ["Zn", 0.1122, 0.6097, 0.6359], ["Zn", 0.5289, 0.8193, 0.9529], ["Ba", 0.1929, 0.4078, 0.8262], ["Ba", 0.6623, 0.5429, 0.8205], ["Ba", 0.6683, 0.5257, 0.7184], ["Ba", 0.9575, 0.3216, 0.6077], ["Zn", 0.9901, 0.643, 0.5797], ["O", 0.9815, 0.483, 0.9648], ["O", 0.4929, 0.7006, 0.923], ["O", 0.0128, 0.976, 0.8433], ["Ba", 0.461, 0.5179, 0.882], ["O", 0.9488, 0.6005, 0.6155], ["O", 0.0074, 0.2157, 0.9735], ["O", 0.5075, 0.3022, 0.7876], ["Ba", 0.7877, 0.7502, 0.6005], ["O", 0.8229, 0.1786, 0.5655], ["O", 0.8105, 0.6351, 0.9655], ["O", 0.8259, 0.2297, 0.9239], ["O", 0.8615, 0.1353, 0.7221], ["Ba", 0.3876, 0.9535, 0.7906], ["Ba", 0.9836, 0.2252, 0.6809], ["Ba", 0.532, 0.8636, 0.8522], ["O", 0.0106, 0.4496, 0.8651], ["O", 0.826, 0.6416, 0.5648], ["Zn", 0.1522, 0.167, 0.5811], ["O", 0.3618, 0.1829, 0.9632], ["Zn", 0.3551, 0.2345, 0.8139], ["O", 0.4758, 0.8424, 0.6158], ["Zn", 0.7305, 0.2004, 0.7245], ["O", 0.0124, 0.4506, 0.6608], ["O", 0.7928, 0.9471, 0.7676], ["Zn", 0.9828, 0.6543, 0.9526], ["O", 0.0205, 0.4941, 0.5662], ["O", 0.988, 0.6823, 0.9163], ["O", 0.5019, 0.9997, 0.5665], ["Zn", 0.0987, 0.6627, 0.8005], ["O", 0.0858, 0.5441, 0.7698], ["O", 0.5154, 0.9792, 0.9641], ["Zn", 0.8958, 0.412, 0.7856], ["Zn", 0.3198, 0.3651, 0.7011], ["Zn", 0.3673, 0.2968, 0.7635], ["O", 0.818, 0.8238, 0.7092], ["Zn", 0.6326, 0.284, 0.7664], ["O", 0.3286, 0.0632, 0.8292], ["Ba", 0.6663, 0.729, 0.667], ["O", 0.4656, 0.5456, 0.6889], ["O", 0.1113, 0.8423, 0.798], ["Ba", 0.6444, 0.3257, 0.6518], ["Zn", 0.9099, 0.4979, 0.686], ["O", 0.2157, 0.551, 0.6145], ["O", 0.1866, 0.291, 0.8756], ["Zn", 0.9931, 0.3323, 0.9446], ["O", 0.2209, 0.2416, 0.7876], ["Ba", 0.1302, 0.0331, 0.9369], ["Ba", 0.0718, 0.3051, 0.7531], ["Zn", 0.6549, 0.1804, 0.5797], ["Zn", 0.5026, 0.833, 0.5786], ["O", 0.0317, 0.6421, 0.7109], ["Ba", 0.0636, 0.8873, 0.6917], ["O", 0.2629, 0.9772, 0.9048], ["O", 0.5531, 0.6029, 0.6214], ["Zn", 0.9882, 0.5676, 0.7427], ["O", 0.6409, 0.3288, 0.5658], ["O", 0.3728, 0.6609, 0.5631], ["O", 0.9044, 0.526, 0.8139], ["O", 0.8371, 0.0613, 0.8665], ["O", 0.8, 0.5817, 0.6703], ["O", 0.418, 0.225, 0.6269], ["Ba", 0.5244, 0.1143, 0.9276], ["Zn", 0.1829, 0.6524, 0.855], ["Zn", 0.9495, 0.6969, 0.6464], ["Zn", 0.4723, 0.3578, 0.9458], ["Zn", 0.8378, 0.8706, 0.8634], ["O", 0.3344, 0.6752, 0.9655], ["O", 0.7219, 0.4395, 0.8584]]}, "definitions": "The barrier for holes is the channel's valence edge less the insulator's, and that for electrons is the insulator's conduction edge less the channel's. By our own rule, the glass's valence edge passes over one filled level for every 20 anions, which in oxides usually puts it 0.2 to 0.7 eV under the highest, and with nitrogen can put it further. Its conduction edge passes over up to as many empty levels that are spread over fewer than ten atoms.", "run_times": ["r²SCAN and HSE06 on the channel's crystal (4 atoms): 11 s on 16 vCPUs (Intel Xeon).", "melt, quench and vibrations of the glass with PET-MAD, 6 runs (114 atoms): 1,185 to 1,468 s each on 4 vCPUs (AMD EPYC, Intel Xeon).", "r²SCAN relaxation of the glass in the DFT code, 6 runs (114 atoms): 325 to 1,140 s each on 16 vCPUs (Intel Xeon).", "levels of the glass in the DFT code, once with HSE06 and twice with dielectric-dependent PBE0, 6 runs (114 atoms): 638 to 1,813 s each on 16 vCPUs (Intel Xeon).", "melt and quench of the insulator on the channel with PET-MAD, 10 runs (297 atoms): 669 to 1,508 s each on 16 vCPUs (AMD EPYC, Intel Xeon).", "r²SCAN relaxation of the stack in the DFT code, 10 runs (387 atoms): 534 to 1,315 s each on 16 vCPUs (Intel Xeon)."]}